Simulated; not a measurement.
{"formula": "CuAu4Zn2Sn", "space_group": "R-3m", "property": "Mössbauer parameters", "of": {"nucleus": "119Sn"}, "method": {"name": "r²SCAN", "program": "dft", "known_error": "In our tests its isomer shifts missed 27 measured ones by 0.12 mm/s on average, and its splittings were typically a quarter off, and too large for tin(II)."}, "notes": ["The parameters are for atoms at rest. Velocities are for the γ ray of 23.87 keV. The splitting has the sign of eQVzz, for the excited level's tabulated quadrupole moment Q of −132 mb (Stone, IAEA, INDC(NDS)-0833, 2021).", "The isomer shift is against CaSnO₃ or SnO₂, from the density at the nucleus by a straight line that is fitted to the measured shifts of 27 sites. How well it ranks similar crystals hasn't been tested.", "Spin–orbit coupling is left out, which can move the gradients at and beside Au and Sn. In our tests it moved some heavy elements' by next to nothing, and Bi's in Bi₂Se₃ by over half."], "values": {"sites": {"Sn": {"isomer_shift_mm_per_s": 2.43, "quadrupole_splitting_mm_per_s": -0.75, "Vzz_1e21_V_per_m2": 9.08, "asymmetry": 0, "Vzz_axis": "along c (towards a neighbouring Au)"}}}, "structure": {"cell": {"a": 4.373, "c": 25.041}, "sites": [["Cu", "3a", 0, 0, 0], ["Au", "6c", 0, 0, 0.109], ["Au", "6c", 0, 0, 0.3722], ["Zn", "6c", 0, 0, 0.2648], ["Sn", "3b", 0, 0, 0.5]], "relaxed_in": "r²SCAN", "starting_structure": "a calculated one from the Alexandria database"}, "ground_state": {"method": "r²SCAN", "program": "dft", "energy_above_hull_meV_per_atom": 75, "magnetic_order": "none"}, "notes_on_the_results": {"notes": ["By Löwdin's projections, Sn's valence shell holds 1.78 s and 3.04 p electrons, of which the p orbital along the axis of Vzz holds 0.98 electrons, and the two across it 1.03 each on average. These counts move charge from anions to cations, so they compare only between sites with like neighbours, and to about 0.03 electron. In our tests an imbalance of under 0.2 electron followed the gradient poorly. In a few test crystals an s electron was worth about +3.6 mm/s of shift, and a p electron −0.4."]}, "run_times": {"this_property": ["r²SCAN single point with electric field gradients (8 atoms, 3,200 k-points): 19 s on 16 vCPUs (AMD EPYC).", "r²SCAN single point with electric field gradients (8 atoms, 1,350 k-points): 40 s on 4 vCPUs (AMD EPYC).", "r²SCAN single point (8 atoms, 722 k-points): 39 s on 4 vCPUs (AMD EPYC).", "Together these used 10 vCPU-minutes."]}}